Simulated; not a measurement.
{"formula": "BaMgAu2Sn", "space_group": "I-4m2", "property": "relaxed structure and formation energy", "method": {"name": "r²SCAN", "program": "our DFT code", "known_error": "On alloys and other crystals with few anions or none in our tests, it missed measured formation enthalpies by 0.05 eV per atom and volumes by 1.5% on average. Its competing phases and elements may have used any of our builds. Put on one zero, their energies agreed within 0.13 meV per atom in nine of ten, but about one magnetic run in fifty ended in another state."}, "notes": ["A learned potential took the relaxation's first steps, and DFT finished it. No distortion of lower symmetry was looked for, except any that an order of spins or orbitals brings, so the crystal may be unstable against one.", "The values with spin–orbit coupling rest on a further run, with no atom moved. All the others leave it out. In our tests on six compounds, our DFT code and VASP differed by 0.01 eV per atom on average in the coupling's effect on the formation energy.", "The hull is built from a list of measured and predicted phases of these elements, in the same method. Most of those were relaxed by a learned potential and then loosely by DFT, which in a few left the potential's cell as it was.", "In our tests the cohesive energies of 22 transition metals missed by 0.4 eV per atom on average, and a compound carries its elements' errors in proportion.", "The states at the Fermi level are averaged over about 0.1 eV.", "The formation energy is relative to bcc Ba, hcp Mg, fcc Au and grey Sn.", "Our list of phases has no other structure of this formula, so none was compared.", "r²SCAN puts grey tin, the reference for Sn, about 0.1 eV per atom too far below white tin, the metal (against the real difference in Mehl et al., arXiv:2010.07168). So a metal's formation energy can be about 0.1 eV too high for each Sn atom, as our fit to measured intermetallics also finds, with a wide scatter. That changes its energy above the hull only where elemental Sn is a competing phase."], "structure": {"cell": {"a": 4.636, "c": 11.899}, "sites": [["Ba", "2a", 0, 0, 0], ["Mg", "2c", 0, 0.5, 0.25], ["Au", "4e", 0, 0, 0.3807], ["Sn", "2d", 0, 0.5, 0.75]], "relaxed_in": "r²SCAN", "before_relaxation": {"source": "a calculated one from the Alexandria database", "space_group": "I-4m2", "cell": {"a": 4.648, "c": 12.153}, "sites": [["Ba", "2a", 0, 0, 0], ["Mg", "2c", 0, 0.5, 0.25], ["Au", "4e", 0, 0, 0.3821], ["Sn", "2d", 0, 0.5, 0.75]]}}, "values": {"formation_energy_eV_per_atom": -0.672, "energy_above_hull_meV_per_atom": 57, "cohesive_energy_eV_per_atom": 3.44, "band_gap_eV": 0.0, "states_at_fermi_level_per_eV_per_atom": 0.43, "unenhanced_sommerfeld_coefficient_mJ_per_K2_per_mol_of_atoms": 1.02, "density_g_per_cm3": 8.76, "volume_Å3_per_atom": 25.57, "magnetic_order": "none", "formation_energy_with_spin_orbit_eV_per_atom": -0.684, "band_gap_with_spin_orbit_eV": 0.0, "states_at_fermi_level_with_spin_orbit_per_eV_per_atom": 0.46, "dimensions_of_bonding": 3, "is_polar": false, "nearest_neighbours_Å": {"Au–Sn": 2.79, "Mg–Au": 2.79, "Ba–Au": 3.57}, "neighbours": {"Ba": "8 Au at 3.57 Å, 4 Mg at 3.77 Å and 4 Sn at 3.77 Å", "Mg": "4 Au at 2.79 Å, 4 Sn at 3.28 Å and 4 Ba at 3.77 Å [distorted cuboctahedron]", "Au": "2 Mg at 2.79 Å, 2 Sn at 2.79 Å, 1 Au at 2.84 Å and 4 Ba at 3.57 Å", "Sn": "4 Au at 2.79 Å, 4 Mg at 3.28 Å and 4 Ba at 3.77 Å [distorted cuboctahedron]"}, "lowest_mixture_of_other_formulas": [{"formula": "BaAuSn", "space_group": "Imm2", "share_of_atoms": 0.6, "formation_energy_eV_per_atom": -0.807, "structure_is_from": "OQMD"}, {"formula": "MgAu", "space_group": "Pm-3m", "share_of_atoms": 0.4, "formation_energy_eV_per_atom": -0.61, "structure_is_from": "the Materials Project"}], "energy_above_that_mixture_meV_per_atom": 57}, "notes_on_the_results": {"notes": ["No lower state came from starting with parallel spins."]}, "run_times": {"relaxation_and_ground_state": ["The learned potential PET-MAD, first guess at the structure, which DFT may not use (5 atoms): 17 s on 4 vCPUs (AMD EPYC).", "Our DFT code, r²SCAN single point, 5 runs (5 atoms): from 11 s (243 k-points, light settings) to 26 s (864 k-points) on 4 vCPUs (AMD EPYC), summing to 84 s.", "Our DFT code, r²SCAN relaxation (5 atoms, 288 k-points, 5 steps): 25 s on 4 vCPUs (AMD EPYC).", "Our DFT code, r²SCAN single point with band energies (5 atoms, 400 k-points, bands at 153 k-points): 33 s on 4 vCPUs (AMD EPYC).", "Our DFT code, r²SCAN single point with density of states (5 atoms, 147 k-points, 1,176-point k-mesh for the density of states): 24 s on 4 vCPUs (AMD EPYC).", "Our DFT code, r²SCAN+SOC single point with density of states (5 atoms, 147 k-points, 1,176-point k-mesh for the density of states): 15 s on 16 vCPUs (AMD EPYC).", "Together these used 16 vCPU-minutes."]}}